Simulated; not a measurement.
{"material": "perovskite BaTiO₃ with 6 Nd for Ba and 6 Al for Ti in 8 formula units, with its cations in a quasi-random order, stress-free", "wanted": "its permittivity, soft modes and gap, as a capacitor's dielectric", "series": ["perovskite ATiO₃ with 6 Nd for A and 6 Al for Ti in 8 formula units, with its cations in a quasi-random order, stress-free: A changes", "perovskite BaTiO₃ with 6 M for Ba and 6 Al for Ti in 8 formula units, with its cations in a quasi-random order, stress-free: M changes", "perovskite BaTiO₃ with n times 1 Nd for Ba and 1 Al for Ti, with its cations in a quasi-random order, stress-free: the share changes"], "method": "Plane-wave PAW DFT in VASP 6.6.1 (a patched build, r10), at 0 K and without spin, in a neutral periodic cell, Ba₂Nd₆Ti₂Al₆O₂₄. It has a cutoff of 600 eV, mostly the GW potentials, a correction for Pulay stress, and 8 k-points, moved a quarter of a step off Γ. The 4f shell of Nd is held in the core. Its cations' order is the one in that cell whose pair correlations are nearest to a random alloy's. The learned potential PET-MAD searched for distortions from 34 shaken starts, and PBEsol relaxed its lowest minimum. As the cell repeats, its remaining Ba and Ti atoms form endless rows of sites under 4 Å apart. Each functional relaxed the atoms and the lattice itself, and went on downhill wherever a vibration at Γ was unstable, alone or with a strain, whose stiffness was taken from the learned potential. So only distortions with this cell's period were tried. Force constants are by central differences: along all 117 directions in PBEsol, and along the soft and polar ones (11 in r²SCAN+rVV10 and 11 in the LDA) in the others, with PBEsol's between the rest. Optical permittivities and Born charges are by perturbation theory, which VASP doesn't have for meta-GGAs. So each permittivity that is labelled r²SCAN+rVV10 has that functional's structure and forces, but PBEsol's optical part and Born charges on that structure. For fields of 1 MV/cm, the atoms are relaxed at fixed strain under the field's forces on their zero-field Born charges, with the symmetry that the field leaves. Gaps are on a finer mesh through Γ. A hybrid's is for the r²SCAN+rVV10 structure, as PBEsol's gap there plus the hybrid's change from it on a coarse mesh. The dielectric-dependent hybrid is PBE0 with its share of exact exchange set to 1 over PBEsol's mean optical permittivity there.", "definitions": "Permittivities are relative and at fixed strain, for one domain with classical ions at 0 K, and have no part from moving walls, hopping defects or carriers. a, b and c are the conventional axes of the ideal perovskite structure, as this cell deforms them. Where it shears them, values along a, b and c are along the three perpendicular directions that lie nearest to them. A mean is a third of the trace. A numerical range is for every force constant being 0.1 eV/Å² stiffer or softer, and a permittivity is given as over a value where a direction that carries a dipole is too flat to resolve. The permittivity between two fields is the change in electric displacement over the change in field, each applied to the relaxed cell. An axis's soft mode is the lowest transverse vibration that gives at least a tenth of the ions' permittivity along it, or else the one that gives most. Where several give about a tenth, a slight change in the forces can change which that is. A negative frequency is an imaginary one. A polar distortion is one that allows a polarisation which the ions on their ideal sites wouldn't, and may be only a dopant's off-centring. Shifts are from the nearest ideal sites, less the anions' mean shift. Their polarisation has no part from the electrons, and includes that of the atoms that move around a dopant or vacancy, which isn't ferroelectricity. Space groups hold within 0.012 Å, and coordinations are Hoppe's effective ones. A cell's framework is the bonds of the cations on Ti's sites, up to 1.3 times each one's mean length. The cell counts as its phase while it keeps most of the ideal framework's bonds, gains few others, and keeps roughly its shape, so it may be tilted, distorted, or rebuilt around a dopant.", "known_errors": ["Against measurements, where the first method is judged by marks that were set beforehand. In these checks alone, a cell with any polar distortion counts as having a 1/ε of 0, since none of the measured crystals is ferroelectric.", "1/ε of zirconates, hafnates, scandates and like perovskites at room temperature, in r²SCAN+rVV10, PBEsol and the LDA: 22 values are off by a mean 10%, 13% and 11%, or with signs −2.5%, −8% and −2.3% (mark 20%). That passes.", "1/ε between undoped oxides or their axes, in r²SCAN+rVV10, PBEsol and the LDA: 20 changes are off by 23%, 24% and 26% of their mean size (mark 50%); the sign is right in 20, 20 and 20 of 20 (mark 80%). That passes. Scored again afterwards, with each polar cell's own permittivity: 20 changes are off by 24%, 26% and 26% of their mean size; the sign is right in 20, 19 and 20 of 20.", "1/ε with doping or alloying, in rutile, perovskites and MgO, where Al in rutile has only a sign, in r²SCAN+rVV10, PBEsol and the LDA: 7 changes are off by 132%, 122% and 136% of their mean size (mark 50%); the sign is right in 8, 5 and 7 of 10 (mark 80%). That misses. Scored again afterwards, with each polar cell's own permittivity: 7 changes are off by 62%, 72% and 63% of their mean size; the sign is right in 8, 6 and 7 of 10.", "The permittivity in a field has no check against measurements for such oxides.", "Undoped oxides' soft modes at room temperature, in r²SCAN+rVV10, PBEsol and the LDA: 11 values are off by a mean 17%, 27% and 15%, or with signs −14%, −27% and −9% (mark 15%). That misses.", "Undoped oxides' lattice constants at room temperature, in r²SCAN+rVV10, PBEsol and the LDA: 12 values are off by a mean 0.2%, 0.3% and 1.2%, or with signs −0.2%, −0.3% and −1.2% (mark 0.5%). That passes.", "Undoped oxides' optical permittivity, which for the first method is PBEsol's on its structure, in r²SCAN+rVV10, PBEsol and the LDA: 7 values are off by a mean 15%, 16% and 15%, or with signs 15%, 16% and 15% (mark 10%). That misses.", "Undoped oxides' gaps, mostly optical ones, in HSE06, the dielectric-dependent hybrid, r²SCAN+rVV10, PBEsol and the LDA: 18 values are off by a mean 8%, 6%, 29%, 42% and 40%, or with signs −2.6%, 3.0%, −29%, −42% and −40% (mark 10%); 11 changes are off by 38%, 20%, 38%, 48% and 43% of their mean size (mark 50%); the sign is right in 10, 11, 10, 9 and 10 of 11 (mark 80%). That passes.", "A ferroelectric cell's permittivity is that of one frozen domain. So a dopant or strain that makes it more polar can lower it here, and yet raise it at room temperature, by bringing the Curie point nearer. No such permittivity has a check against measurements.", "A finer k-mesh moved a soft mode's force constant by up to 0.1 eV/Å² in rutile, anatase and SrTiO₃, which is about 3% of a permittivity of 100, and 30% of one of 1,000. Equivalent axes can differ by as much. Four cases were repeated whole on finer meshes, which moved their gaps by under 1%.", "In the first 63 repeats in Quantum ESPRESSO, with other potentials, PBEsol's 1/ε differed by a median 3%. Soft crystals differed more: KTaO₃'s permittivity was about 330 here and 2,500 there, and BaO's 109 and 75.", "A doped cell is one arrangement, and not an average over them. So the arrangement, and the cell's shape, can decide the sign of a change, and of a trend with the share.", "The learned potential slightly favours polar forms. Of the first 135 cells that were searched again from another seed, two ended lower, by 1 and 4 meV per formula unit. "], "doubts": ["Some of these results are doubtful; see the notes after them."], "static_permittivity_along_a_b_c": {"r²SCAN+rVV10": [31.0, 36.6, 31.0], "PBEsol": ["over 33", 37.4, "over 33"], "LDA": [30.4, 34.0, 30.4]}, "mean_static_permittivity": {"r²SCAN+rVV10": 32.9, "PBEsol": 36.8, "LDA": 31.6}, "principal_static_permittivities": {"r²SCAN+rVV10": [29.3, 32.7, 36.6], "PBEsol": [35.3, 37.4, "over 31"], "LDA": [28.8, 31.9, 34.0]}, "optical_permittivity_along_a_b_c": {"PBEsol on the r²SCAN+rVV10 structure": [5.06, 5.06, 5.06], "PBEsol": [5.04, 5.02, 5.04], "LDA": [5.02, 5.01, 5.02]}, "along b (the most polarisable axis in PBEsol)": {"static_permittivity's_numerical_range": {"r²SCAN+rVV10": [35.6, 37.8], "PBEsol": [36.6, 38.4], "LDA": [33.3, 34.9]}, "permittivity_between_fields_of_±1_MV_per_cm": {"r²SCAN+rVV10": 36.6, "PBEsol": 37.3, "LDA": 34.0}, "polarisation_gained_in_each_field_uC_per_cm2": {"r²SCAN+rVV10": [3.15, 3.15], "PBEsol": [3.22, 3.22], "LDA": [2.92, 2.92]}, "energy_stored_in_each_field_J_per_cm3": {"r²SCAN+rVV10": [1.57, 1.57], "PBEsol": [1.61, 1.61], "LDA": [1.46, 1.46]}}, "soft_mode_along_a_b_c_per_cm": {"r²SCAN+rVV10": [173, 173, 173], "PBEsol": [164, 168, 164], "LDA": [172, 175, 172]}, "its_share_of_the_ions'_permittivity": {"r²SCAN+rVV10": [0.21, 0.37, 0.21], "PBEsol": [0.19, 0.34, 0.19], "LDA": [0.19, 0.28, 0.19]}, "the_cell's_lowest_and_highest_optical_vibration_per_cm": {"PBEsol": [-16, 789]}, "gap_eV": {"r²SCAN+rVV10": 3.02, "PBEsol": 2.68, "LDA": 2.69, "HSE06": 4.23, "dielectric-dependent hybrid": 4.5}, "dielectric-dependent_hybrid's_share_of_exact_exchange": 0.198, "space_group": {"r²SCAN+rVV10": "Ama2, whose arrangement is itself polar", "PBEsol": "Ama2, whose arrangement is itself polar", "LDA": "Ama2, whose arrangement is itself polar"}, "a_b_c_A": {"r²SCAN+rVV10": [3.819, 3.792, 3.819], "PBEsol": [3.816, 3.788, 3.816], "LDA": [3.785, 3.757, 3.785]}, "angles_deg": {"r²SCAN+rVV10": [90.0, 89.8, 90.0], "PBEsol": [90.0, 89.7, 90.0], "LDA": [90.0, 89.7, 90.0]}, "volume_per_formula_unit_A3": {"r²SCAN+rVV10": 55.3, "PBEsol": 55.17, "LDA": 53.82}, "mean_polar_shift_of_Ti_along_a_b_c_A": {"r²SCAN+rVV10": [-0.018, 0.0, 0.018], "PBEsol": [-0.019, 0.0, 0.019], "LDA": [-0.018, 0.0, 0.018]}, "polarisation_of_the_ions'_shifts_by_formal_charges_uC_per_cm2": {"r²SCAN+rVV10": 1.0, "PBEsol": 1.2, "LDA": 1.0}, "mean_angle_at_the_anions_that_join_octahedra_deg": {"r²SCAN+rVV10": 167.5, "PBEsol": 165.8, "LDA": 166.3}, "what_explains_them_in_r²SCAN+rVV10": {"by_element": {"Ba": {"mean_bond_A": 2.763, "shortest_bond_A": 2.608, "coordination": 11.3, "largest_shift_A": 0.04, "mean_PBEsol_born_charge_along_a_b_c_e": [3.04, 2.71, 3.04]}, "Nd": {"mean_bond_A": 2.597, "shortest_bond_A": 2.441, "coordination": 10.5, "largest_shift_A": 0.13, "mean_PBEsol_born_charge_along_a_b_c_e": [4.27, 4.24, 4.27]}, "Al": {"mean_bond_A": 1.911, "shortest_bond_A": 1.892, "coordination": 6.0, "largest_shift_A": 0.03, "mean_PBEsol_born_charge_along_a_b_c_e": [3.24, 2.96, 3.24]}, "Ti": {"mean_bond_A": 1.939, "shortest_bond_A": 1.925, "coordination": 6.0, "largest_shift_A": 0.03, "mean_PBEsol_born_charge_along_a_b_c_e": [5.36, 6.65, 5.36]}, "O": {"largest_shift_A": 0.41, "mean_PBEsol_born_charge_along_a_b_c_e": [-2.58, -2.58, -2.58]}}, "framework's_bonds": {"ideal": 48, "lost": 0, "new": 0}, "valence_edge": {"over_the_mean_potential_at_the_oxygen_cores_eV": 122.08, "elements'_shares": {"O": 0.96}}, "conduction_edge": {"over_the_mean_potential_at_the_oxygen_cores_eV": 125.1, "elements'_shares": {"Ti": 0.84, "O": 0.14}}}, "changes": {"from": "perovskite BaTiO₃, stress-free", "1000 over the mean static permittivity": {"r²SCAN+rVV10": 9.9, "PBEsol": 9.3, "LDA": 20.5, "methods_agree_on_the_sign": "yes"}, "the permittivity between fields of ±1 MV/cm along the most polarisable axis": {"r²SCAN+rVV10": -16.8, "PBEsol": -29.1, "LDA": -225.0, "methods_agree_on_the_sign": "yes"}, "the gap, in eV": {"r²SCAN+rVV10": 0.27, "PBEsol": 0.36, "LDA": 0.56, "HSE06": 0.36, "dielectric-dependent hybrid": 0.62, "methods_agree_on_the_sign": "yes"}}, "r²SCAN+rVV10_structure": {"cell_A": [[7.637, 0.0, 0.016], [0.0, 7.585, 0.0], [0.016, 0.0, 7.637]], "fractional_positions": {"Ba": "0.0035 0.0000 0.9958; 0.0042 0.5000 0.9965", "Nd": "0.0163 0.0000 0.5064; 0.0067 0.5000 0.5137; 0.4863 0.0000 0.9933; 0.4905 0.0000 0.5048; 0.4936 0.5000 0.9837; 0.4952 0.5000 0.5095", "Al": "0.2532 0.2500 0.2525; 0.2521 0.2500 0.7479; 0.2532 0.7500 0.2525; 0.2521 0.7500 0.7479; 0.7475 0.2500 0.7468; 0.7475 0.7500 0.7468", "Ti": "0.7477 0.2500 0.2523; 0.7477 0.7500 0.2523", "O": "0.2691 0.2585 0.9999; 0.0023 0.2759 0.2658; 0.2293 0.0000 0.2511; 0.2553 0.2375 0.5005; 0.0001 0.2415 0.7309; 0.2695 0.0000 0.7529; 0.2691 0.7415 0.9999; 0.0023 0.7241 0.2658; 0.2873 0.5000 0.2661; 0.2553 0.7625 0.5005; 0.0001 0.7585 0.7309; 0.2471 0.5000 0.7305; 0.7342 0.2241 0.9977; 0.4987 0.2110 0.2563; 0.7768 0.0000 0.2958; 0.7437 0.2890 0.5013; 0.4995 0.2625 0.7447; 0.7339 0.0000 0.7127; 0.7342 0.7759 0.9977; 0.4987 0.7890 0.2563; 0.7042 0.5000 0.2232; 0.7437 0.7110 0.5013; 0.4995 0.7375 0.7447; 0.7489 0.5000 0.7707"}}, "notes_on_the_results": {"doubts": ["In PBEsol a vibration is so flat that the space group, and the directions of any tilts or polarisation, aren't settled."]}, "run_times": ["a search with the learned potential PET-MAD, 3 runs (20 to 40 atoms): 71 to 165 s each on 16 vCPUs (AMD EPYC).", "PBEsol relaxation in VASP, 3 runs (40 atoms): 236 to 655 s each on 32 vCPUs (AMD EPYC, Intel Xeon).", "PBEsol forces on displaced atoms in VASP, 4 runs (40 atoms): 790 to 968 s each on 32 vCPUs (Intel Xeon).", "r²SCAN+rVV10 relaxation in VASP (40 atoms): 1,193 s on 32 vCPUs (AMD EPYC).", "PBEsol permittivity and Born charges by perturbation theory in VASP, 2 runs (40 atoms): 1,105 to 1,830 s each on 32 vCPUs (AMD EPYC, Intel Xeon).", "r²SCAN+rVV10 forces on displaced atoms in VASP, 3 runs (40 atoms): 670 to 928 s each on 32 vCPUs (AMD EPYC, Intel Xeon).", "r²SCAN+rVV10 relaxation under constant forces in VASP (40 atoms): 1,002 s on 32 vCPUs (Intel Xeon).", "r²SCAN+rVV10 levels on a fine mesh in VASP (40 atoms): 734 s on 32 vCPUs (AMD EPYC).", "PBEsol relaxation under constant forces in VASP (40 atoms): 179 s on 32 vCPUs (AMD EPYC).", "PBEsol levels on a fine mesh in VASP, 2 runs (40 atoms): 222 to 439 s each on 32 vCPUs (AMD EPYC, Intel Xeon).", "LDA relaxation in VASP (40 atoms): 522 s on 32 vCPUs (AMD EPYC).", "LDA forces on displaced atoms in VASP (40 atoms): 793 s on 32 vCPUs (Intel Xeon).", "LDA permittivity and Born charges by perturbation theory in VASP (40 atoms): 3,412 s on 32 vCPUs (Intel Xeon).", "LDA relaxation under constant forces in VASP (40 atoms): 278 s on 32 vCPUs (Intel Xeon).", "LDA levels on a fine mesh in VASP (40 atoms): 374 s on 32 vCPUs (Intel Xeon).", "HSE06 single point in VASP, 3 runs (20 to 40 atoms): 289 to 840 s each on 32 vCPUs (AMD EPYC).", "dielectric-dependent hybrid single point in VASP (40 atoms): 545 s on 32 vCPUs (Intel Xeon).", "PBEsol relaxation in VASP, 6 runs (20 atoms): 75 to 265 s each on 16 vCPUs (AMD EPYC, Intel Xeon).", "PBEsol forces on displaced atoms in VASP, 4 runs (20 atoms): 328 to 845 s each on 16 vCPUs (AMD EPYC).", "r²SCAN+rVV10 relaxation in VASP, 4 runs (20 atoms): 366 to 1,280 s each on 16 vCPUs (AMD EPYC).", "PBEsol permittivity and Born charges by perturbation theory in VASP, 2 runs (20 atoms): 369 to 1,120 s each on 16 vCPUs (AMD EPYC, Intel Xeon).", "r²SCAN+rVV10 forces on displaced atoms in VASP, 8 runs (20 atoms): 351 to 859 s each on 16 vCPUs (AMD EPYC).", "LDA relaxation in VASP, 3 runs (20 atoms): 174 to 432 s each on 16 vCPUs (AMD EPYC, Intel Xeon).", "LDA forces on displaced atoms in VASP, 4 runs (20 atoms): 147 to 547 s each on 16 vCPUs (AMD EPYC, Intel Xeon).", "PBEsol levels on a fine mesh in VASP, 2 runs (20 atoms): 79 to 291 s each on 16 vCPUs (AMD EPYC)."]}